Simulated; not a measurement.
{"formula": "HgFe2Br6Cl2", "space_group": "P-3", "property": "band gap", "method": {"name": "HSE06, without phonons or spin–orbit coupling, but for the values that name the coupling", "program": "dft", "known_error": "In our tests on 44 magnetic insulators of 3d metals, HSE06 missed the measured gap, mostly an edge of absorption, by 0.7 eV on average, and was usually too wide."}, "notes": ["Whether the gap is direct is judged in the zone of the magnetic cell, which is twice as large as the crystal's primitive cell and folds its bands.", "Excitations within a partly filled d shell can absorb light far below this gap.", "That is with the moments along c, and is only an estimate, since a magnet's band edges may be other states in the two methods.", "The remaining notes are on the crystal's structure and ground state.", "r²SCAN+U+rVV10 can choose the wrong magnetic order, or give one to a crystal that really has none."], "caution": "The crystal's structure or ground state is in some doubt; see the notes after the results.", "structure": {"cell": {"a": 6.671, "c": 9.273}, "sites": [["Hg", "1a", 0, 0, 0], ["Fe", "2d", "1/3", "2/3", 0.2636], ["Br", "6g", -0.0097, 0.3355, 0.1783], ["Cl", "2d", "1/3", "2/3", 0.4945]], "relaxed_in": "r²SCAN+U+rVV10 (U = 2.5 eV on Fe)", "starting_structure": "a calculated one from the Alexandria database"}, "values": {"band_gap_eV": 2.53, "gap_type": "indirect", "least_direct_gap_eV": 2.57, "band_gap_with_spin_orbit_eV": 2.49, "sizes_of_the_largest_moments_within_atomic_spheres_μB": {"Fe": 3.84, "Cl": 0.2, "Br": 0.11}}, "ground_state": {"method": "r²SCAN+U+rVV10", "program": "dft", "energy_above_hull_meV_per_atom": 86, "band_gap_eV": 1.81, "band_gap_with_spin_orbit_eV": 1.77, "magnetic_order": "antiferromagnetic"}, "notes_on_the_results": {"notes": ["The gap with spin–orbit coupling is HSE06's, less the 0.04 eV that the coupling takes from the gap in r²SCAN+U+rVV10 on this structure.", "The remaining notes are on the crystal's structure and ground state.", "In its magnetic order, a distortion shifts atoms by up to 0.01 Å, which is averaged out in the structure that is given."]}, "run_times": {"this_property": ["HSE06 single point with band energies (22 atoms, 12 k-points, bands at 6 k-points, spin-polarised): 66 s on 32 vCPUs (Intel Xeon)."]}}